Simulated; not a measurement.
{"formula": "Ba2HoSbO6", "space_group": "Fm-3m", "property": "effective masses", "method": {"name": "r²SCAN without spin–orbit coupling or phonons, as the bare bands' conductivity masses, averaged over each edge's carriers at 300 K", "program": "Our DFT code and BoltzTraP2 26.3.1", "known_error": "We have no test with 4f electrons in the core, and in our tests against HSE06 with spin–orbit coupling, r²SCAN's mean masses were 8% off for the electrons of 12 semiconductors and 13% off for the holes of nine, which were mostly too light."}, "notes": ["The distance to the next band is the least at one k-point, among the states within 0.1 eV of the edge.", "Real 4f levels, which are left out, can lie within the gap, and then take the place of a band edge.", "The remaining notes are on the crystal's structure and ground state.", "Ho is calculated as trivalent, with its 4f electrons held in the core, so their moment and levels are left out. Its PAW file is pslibrary's, regenerated with an added f projector that was set by agreement with VASP.", "The gap in r²SCAN is usually too narrow, but the 4f levels that are left out, above all Pr's and Tb's, can really lie inside a wide gap, and make the real one narrower still.", "The ground state's values with spin–orbit coupling are our DFT code's without it, plus the changes that VASP finds in r²SCAN, since our DFT code can't add it with our PAW files that hold 4f electrons in the core."], "structure": {"cell": {"a": 8.412}, "sites": [["Ba", "8c", 0.25, 0.25, 0.25], ["Ho", "4a", 0, 0, 0], ["Sb", "4b", 0.5, 0.5, 0.5], ["O", "24e", 0.2632, 0, 0]], "relaxed_in": "r²SCAN", "starting_structure": "a calculated one from the Materials Project"}, "values": {"electron_mass_mₑ": 0.41, "electron_density_of_states_mass_mₑ": 0.4, "effective_density_of_conduction_states_at_300_K_per_cm3": 6.3e+18, "conduction_bottom_at": "Γ", "distance_to_the_next_conduction_band_eV": 0.63, "hole_mass_mₑ": 2.2, "hole_density_of_states_mass_mₑ": 7.2, "effective_density_of_valence_states_at_300_K_per_cm3": 4.9e+20, "valence_top_at": "Γ", "distance_to_the_next_valence_band_eV": 0.0}, "ground_state": {"method": "r²SCAN", "program": "our DFT code", "energy_above_hull_meV_per_atom": 0, "magnetic_order_without_4f_moments": "none"}, "notes_on_the_results": {"notes": ["Three bands meet at the valence top."]}, "run_times": {"this_property": ["Our DFT code, r²SCAN single point with band energies, 4 runs (10 atoms, 4×4×4 k-mesh): from 6 s (bands at 20 k-points) to 15 s (bands at 142 k-points) on 4 vCPUs (AMD EPYC), summing to 41 s.", "Our DFT code, r²SCAN single point with band energies, 2 runs (10 atoms, 4×4×4 k-mesh, bands at 320 k-points): 7 to 11 s each on 16 vCPUs (AMD EPYC).", "BoltzTraP2, band interpolation and Boltzmann transport (10 atoms, 4 bands, 256 irreducible k-points): 12 s on 4 vCPUs (Intel Xeon).", "Together these used 8.3 vCPU-minutes."]}}